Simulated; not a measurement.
{"formula": "InAlSb2", "space_group": "P-4m2", "property": "point defect", "of": {"defect": "O on Sb's site"}, "method": {"name": "HSE06 supercell at one k-point, with the atoms held where r²SCAN+rVV10 left them after a search in PBEsol, and corrected for its size", "program": "VASP 6.6.1, with our DFT code for the band gap and the permittivities, and pydefect 0.10.1 for the correction", "known_error": "Twenty donors' levels were 0.13 eV from measured ones on average, but the eight deeper than 0.1 eV were 0.3 off and the worst 1.2."}, "notes": ["Charges from +1 to −3 were calculated, in a supercell of 48 atoms whose images lie 11.8 Å apart. There, at one mean-value k-point, away from Γ, VASP relaxed 19 defect structures with PBEsol, and then, with r²SCAN+rVV10, the best at each charge that the defect held. A relaxation stops, often at its first step in the second functional, once it is predicted to gain under 4 meV more in the first or 8 meV in the second, and that gain is counted. One that runs out of steps may have up to 50 meV left. The size correction (after Kumagai and Oba) uses a static permittivity of 13.5 to 13.8 by axis.", "Only the nearest neighbours are listed, so longer bonds may be left out.", "The remaining notes are on the crystal's structure and ground state.", "Without spin–orbit coupling, a narrow gap in r²SCAN+rVV10 of a compound of Sb, Te, Hg or Tl can be too wide as well as too narrow.", "With spin–orbit coupling a gap in r²SCAN+rVV10 is usually too narrow, so it needn't be nearer the real one than the gap without."], "values": {"host_band_gap_eV": 1.26, "stable_charges": [1, -1], "transition_levels": [{"charges": "+1/-1", "above_valence_band_eV": 0.51, "below_conduction_band_eV": 0.75}]}, "structure": {"cell": {"a": 4.476, "c": 6.34}, "sites": [["In", "1a", 0, 0, 0], ["Al", "1c", 0.5, 0.5, 0.5], ["Sb", "2g", 0, 0.5, 0.2669]], "relaxed_in": "r²SCAN+rVV10", "starting_structure": "a calculated one from the Materials Project"}, "ground_state": {"method": "r²SCAN+rVV10", "program": "our DFT code", "energy_above_hull_meV_per_atom": 8, "magnetic_order": "none"}, "notes_on_the_results": {"notes": ["VASP then ran HSE06 on five of the defect's structures and on the perfect cell, with the atoms held. Those are the states that were stable in r²SCAN or might become so, and the hybrid hasn't tested any other charge. The valence-band top is the perfect cell's highest level, moved by r²SCAN's step from its k-point to the true top, and the gap of 1.3 eV is HSE06's by our DFT code. These values leave out spin–orbit coupling, which narrows the ground state's gap by 0.22 eV.", "As the Fermi level rises through the gap, the defect's charge goes from +1 to −1. (+1/−1) lies 0.51 eV above the valence-band top and 0.75 eV below the conduction-band bottom. It takes more than one electron at once (negative U), and there the charge 0 lies 0.29 eV higher.", "Counting from the valence-band top, the study from r²SCAN+rVV10's energies, in the same gap, has (+1/−1) at 0.26 eV.", "At a charge of +1, it has 2 Al at 1.75 Å, where Sb had 2 Al at 2.68 Å and 2 In at 2.81 Å (of which 2 In are now 3.93 to 3.95 Å away), and lies 0.9 Å off the site. At a charge of −1, it has 2 Al at 1.75 Å, where Sb had 2 Al at 2.68 Å and 2 In at 2.81 Å (of which 2 In are now 3.25 Å away), and lies 1.2 Å off the site, and 2 In atoms have moved 0.7 Å towards the defect's site.", "The remaining notes are on the crystal's structure and ground state.", "The crystal lies 8 meV per atom above another structure of this formula, one from Alexandria in space group I-42d."]}, "run_times": {"this_property": ["Our DFT code, r²SCAN single point, 2 runs (4 atoms): 3 s (294 k-points) and 6 s (72 k-points) on 4 vCPUs.", "Our DFT code, r²SCAN single point with band energies, 3 runs (4 atoms): from 4 s (245 k-points, bands at 4 k-points) to 13 s (72 k-points, bands at 66 k-points) on 4 vCPUs (Intel Xeon), summing to 27 s.", "Our DFT code, HSE06 single point with band energies (4 atoms, 108 k-points, bands at 2 k-points): 17 s on 16 vCPUs (AMD EPYC).", "Our DFT code, r²SCAN DFPT Γ-point phonons, permittivity and Born charges with their ground state (4 atoms, 245 k-points, further k-points of its own for the field's response): 78 s on 4 vCPUs (Intel Xeon Platinum 8488C).", "pydefect, finite-size charge corrections, 24 runs: 2 to 4 s each on 4 vCPUs, summing to 57 s.", "Its runs, timed or not, include those on the perfect crystal, and the semilocal search for the defect's structures."]}}